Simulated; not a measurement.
{"series": "HCl splitting across Zn–O in amorphous films", "what_changes": "the film", "about": "These values are gathered from the members' own records, and the series may have further members that aren't given here. A pair of members is compared in the methods that have both. The methods disagree on it if two put it in opposite orders, each by more than any stated margin, and it's otherwise too close to tell if one is within that margin. Signs are counted likewise. A percentage is null where the mean size is within the margin. Agreement between methods doesn't show that they're right.", "quantities": [{"quantity": "the lowest energy of reaction, in eV", "methods_and_checks": ["Plane-wave PAW DFT in VASP 6.6.1, at Γ, in periodic amorphous cells with no surface, which a learned potential quenched or annealed and DFT relaxed. The learned potential PET-MAD searched the bonds, and r²SCAN+rVV10 repeated a few. The other methods are single points at its structures. A molecule H–Y splits across a bond M–X, to give M–Y and X–H. It reacts, with no second one to help it, and energies have no zero-point term. A top is a path's highest saddle, and its barrier counts from the lowest minimum found before it, inside the film. A lowest value is among the few bonds that DFT repeated, and a typical one is a mean over about three near the potential's median. Energies over the free gas include the strain of making room in a cell of fixed volume, which a surface would spare, and which can outweigh the bonds' own energies in a dense film or for a large molecule. At a metal, Y usually ends among several cations, of which M is only one and needn't be the nearest, so a film's different bonds can give much the same products. In a silicate X may have no second Si, so that the reaction there cuts no bridge between two Si. These reactions missed our thin check against measurements: the lowest energies of reaction were about 1.1 eV (530%) too low, the measured ones lay between our lowest and typical ones, and one of three orders was wrong. In small molecules all four functionals put such tops about 0.2 eV (15%) under CCSD(T)'s, so their agreement doesn't bound the error. A typical value is also unsure by about 0.2 eV (11 to 27%), from the choice of bonds. In films with a metal, a harder search moved values by up to 0.4 eV (about half their size), and a large molecule's typical ones by far more."], "members": [{"member": "amorphous InGaZnO₄", "note": "M and X stay bonded.", "r²SCAN+rVV10": -1.14, "r²SCAN": -0.73, "rev-vdW-DF2": -0.83, "PBE0-D3(BJ)": -1.13}, {"member": "amorphous ZnSnO₃", "note": "With the gas taken from the path's start, the film relaxes to a form 0.23 eV over its first, so energies over the bare film may be too high by as much.", "r²SCAN+rVV10": -0.62, "r²SCAN": -0.23, "rev-vdW-DF2": -0.16, "PBE0-D3(BJ)": -0.8}, {"member": "amorphous Zn₂SiO₄", "note": "M and X stay bonded.", "r²SCAN+rVV10": -2.2, "r²SCAN": -1.83, "rev-vdW-DF2": -1.88, "PBE0-D3(BJ)": -2.17}], "agreement": {"margin": 0.1, "all methods": {"on_each_member's_sign": {"agree": 3, "disagree": 0}, "on_each_pair's_order": {"agree": 3, "disagree": 0}}, "r²SCAN against r²SCAN+rVV10": {"on_each_member's_sign": {"agree": 3, "disagree": 0}, "on_each_pair's_order": {"agree": 3, "disagree": 0}, "mean_difference": 0.39, "mean_absolute_difference_as_percent_of_the_mean_size": 29.5, "mean_absolute_difference_in_changes_between_members_as_percent_of_their_mean_size": 2.5}, "rev-vdW-DF2 against r²SCAN+rVV10": {"on_each_member's_sign": {"agree": 3, "disagree": 0}, "on_each_pair's_order": {"agree": 3, "disagree": 0}, "mean_difference": 0.363, "mean_absolute_difference_as_percent_of_the_mean_size": 27.5, "mean_absolute_difference_in_changes_between_members_as_percent_of_their_mean_size": 9.5}, "PBE0-D3(BJ) against r²SCAN+rVV10": {"on_each_member's_sign": {"agree": 3, "disagree": 0}, "on_each_pair's_order": {"agree": 3, "disagree": 0}, "mean_difference": -0.0467, "mean_absolute_difference_as_percent_of_the_mean_size": 5.6, "mean_absolute_difference_in_changes_between_members_as_percent_of_their_mean_size": 13.3}}}, {"quantity": "a typical energy of reaction, in eV", "methods_and_checks": ["Plane-wave PAW DFT in VASP 6.6.1, at Γ, in periodic amorphous cells with no surface, which a learned potential quenched or annealed and DFT relaxed. The learned potential PET-MAD searched the bonds, and r²SCAN+rVV10 repeated a few. The other methods are single points at its structures. A molecule H–Y splits across a bond M–X, to give M–Y and X–H. It reacts, with no second one to help it, and energies have no zero-point term. A top is a path's highest saddle, and its barrier counts from the lowest minimum found before it, inside the film. A lowest value is among the few bonds that DFT repeated, and a typical one is a mean over about three near the potential's median. Energies over the free gas include the strain of making room in a cell of fixed volume, which a surface would spare, and which can outweigh the bonds' own energies in a dense film or for a large molecule. At a metal, Y usually ends among several cations, of which M is only one and needn't be the nearest, so a film's different bonds can give much the same products. In a silicate X may have no second Si, so that the reaction there cuts no bridge between two Si. These reactions missed our thin check against measurements: the lowest energies of reaction were about 1.1 eV (530%) too low, the measured ones lay between our lowest and typical ones, and one of three orders was wrong. In small molecules all four functionals put such tops about 0.2 eV (15%) under CCSD(T)'s, so their agreement doesn't bound the error. A typical value is also unsure by about 0.2 eV (11 to 27%), from the choice of bonds. In films with a metal, a harder search moved values by up to 0.4 eV (about half their size), and a large molecule's typical ones by far more."], "members": [{"member": "amorphous InGaZnO₄", "note": "It's over 3 bonds. The potential found a path of this reaction's own at only 13 of 24 random bonds. M and X stay bonded at 2 of them. A doubt at one of them: With the gas taken from the path's start, the film relaxes to a form 0.30 eV over its first, so energies over the bare film may be too high by as much. A doubt at one of them: With the gas taken from the path's start, the film relaxes to a form 0.35 eV over its first, so energies over the bare film may be too high by as much.", "r²SCAN+rVV10": 0.64, "r²SCAN": 1.04, "rev-vdW-DF2": 0.96, "PBE0-D3(BJ)": 0.64}, {"member": "amorphous ZnSnO₃", "note": "It's over 2 bonds. The potential found a path of this reaction's own at only 10 of 16 random bonds. M and X stay bonded at 1 of them. A doubt at one of them: It isn't known whether the film goes back to what it was once the gas is taken away. A doubt at one of them: It isn't known whether the film goes back to what it was once the gas is taken away.", "r²SCAN+rVV10": 0.54, "r²SCAN": 0.92, "rev-vdW-DF2": 1.05, "PBE0-D3(BJ)": 0.37}, {"member": "amorphous Zn₂SiO₄", "note": "It's over 3 bonds. The potential found a path of this reaction's own at only 13 of 24 random bonds. M and X stay bonded at 1 of them. A doubt at one of them: With the gas taken from the path's start, the film relaxes to a form 0.42 eV over its first, so energies over the bare film may be too high by as much. A doubt at one of them: With the gas taken from the path's start, the film relaxes to a form 0.10 eV over its first, so energies over the bare film may be too high by as much.", "r²SCAN+rVV10": 0.31, "r²SCAN": 0.7, "rev-vdW-DF2": 0.6, "PBE0-D3(BJ)": 0.33}], "agreement": {"margin": 0.1, "all methods": {"on_each_member's_sign": {"agree": 3, "disagree": 0}, "on_each_pair's_order": {"agree": 1, "disagree": 0, "too_close_to_tell": 2}}, "r²SCAN against r²SCAN+rVV10": {"on_each_member's_sign": {"agree": 3, "disagree": 0}, "on_each_pair's_order": {"agree": 2, "disagree": 0, "too_close_to_tell": 1}, "mean_difference": 0.39, "mean_absolute_difference_as_percent_of_the_mean_size": 78.5, "mean_absolute_difference_in_changes_between_members_as_percent_of_their_mean_size": 6.1}, "rev-vdW-DF2 against r²SCAN+rVV10": {"on_each_member's_sign": {"agree": 3, "disagree": 0}, "on_each_pair's_order": {"agree": 2, "disagree": 0, "too_close_to_tell": 1}, "mean_difference": 0.373, "mean_absolute_difference_as_percent_of_the_mean_size": 75.2, "mean_absolute_difference_in_changes_between_members_as_percent_of_their_mean_size": 66.7}, "PBE0-D3(BJ) against r²SCAN+rVV10": {"on_each_member's_sign": {"agree": 3, "disagree": 0}, "on_each_pair's_order": {"agree": 1, "disagree": 0, "too_close_to_tell": 2}, "mean_difference": -0.05, "mean_absolute_difference_as_percent_of_the_mean_size": 12.8, "mean_absolute_difference_in_changes_between_members_as_percent_of_their_mean_size": 57.6}}}]}